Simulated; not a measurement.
{"formula": "Pd3Au2Ga", "space_group": "Cmmm", "property": "plasma frequency and Fermi velocity", "method": {"name": "r²SCAN", "program": "The DFT code and BoltzTraP2 26.3.1", "known_error": "In our tests on 28 metals, its plasma frequencies missed the measured ones by 13% in the median and were mostly too high, most of all in the magnets Fe and FeSn, at 1.7 and 2.6 times the measured."}, "notes": ["BoltzTraP2 interpolated the bands from 484 irreducible k-points. The sums over the Fermi surface are at 300 K, without spin–orbit coupling. The plasma frequency is Drude's, unscreened. All electrons are taken to have one mean free path λ, which isn't calculated. Correlations that make electrons heavier are left out."], "structure": {"cell": {"a": 4.195, "b": 12.59, "c": 7.102}, "sites": [["Pd", "4k", 0, 0, 0.2585], ["Pd", "8n", 0, 0.3254, 0.2782], ["Au", "2b", 0.5, 0, 0], ["Au", "2c", 0.5, 0, 0.5], ["Au", "4i", 0, 0.1673, 0], ["Ga", "4j", 0, 0.1578, 0.5]], "relaxed_in": "r²SCAN", "starting_structure": "a calculated one from the Alexandria database"}, "values": {"plasma_frequency_eV": 4.98, "rms_fermi_velocity_1e5_m_per_s": 7.99, "resistivity_times_mean_free_path_1e-16_ohm_m2": 16.9, "lowest_plasma_frequency_eV": 3.77, "highest_plasma_frequency_eV": 5.79, "resistivity_times_mean_free_path_along_best_axis_1e-16_ohm_m2": 13.6, "resistivity_times_mean_free_path_along_worst_axis_1e-16_ohm_m2": 25.1}, "ground_state": {"method": "r²SCAN", "program": "dft", "energy_above_hull_meV_per_atom": 14, "magnetic_order": "none"}, "notes_on_the_results": {"notes": ["The plasma frequency is 5.79 eV along c, 5.16 along a and 3.77 along b, with a root mean square of 4.98. On their own k-mesh, these sums have 0.23 states per eV and atom at the Fermi level.", "The resistivity times λ is 13.6 × 10⁻¹⁶ Ω m² along c, 15.6 along a and 25.1 along b, with a harmonic mean of 16.9."]}, "run_times": {"this_property": ["r²SCAN single point with band energies, 5 runs (12 atoms, 240 k-points): from 13 s (bands at 83 k-points) to 30 s (bands at 320 k-points) on 16 vCPUs (AMD EPYC), summing to 1.9 min.", "BoltzTraP2, band interpolation and Boltzmann transport, 3 runs (12 atoms, 6 bands): from 8 s (484 irreducible k-points) to 10 s (83 irreducible k-points) on 4 vCPUs (Intel Xeon), summing to 27 s.", "Together these used 32 vCPU-minutes."]}}